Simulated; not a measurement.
{"series": "Core levels after adsorption of SiMe3(NEt2) on amorphous SiO₂", "what_changes": "how the surface is ended", "about": "These values are gathered from the members' own records, and the series may have further members that aren't given here. A pair of members is compared in the methods that have both. The methods disagree on it if two put it in opposite orders, each by more than any stated margin, and it's otherwise too close to tell if one is within that margin. Signs are counted likewise. A percentage is null where the mean size is within the margin. Agreement between methods doesn't show that they're right.", "quantities": [{"quantity": "Si 2p3/2 binding energy from the clean face's vacuum level, in eV", "methods_and_checks": ["Plane-wave PAW DFT in VASP 6.6.1, as the difference of total energies with and without a core hole, corrected on a surface for the hole's periodic images. Each functional takes the same structure, which r²SCAN+rVV10 in our DFT code relaxed, mostly from a learned potential's proposal. Each element's binding energies are tied to one measured line, so the functionals' agreement on their size shows little, and it's their changes between members that test them. The runs have a frozen core, and on our test molecules r²SCAN's 2p shifts of Al, Si, P and S were on average 6 to 7% larger than all-electron PySCF's, by up to 0.6 eV, and some metals' were off by as large a share or more. A small shift whose initial- and final-state parts nearly cancel can be off by a larger one. A member with unlike atoms of an element gives the sort that its note names. Unless the quantity names an element, that atom can be of another element from one member to the next, as the one that binds comes first. Outside metals each face has its own zero, its vacuum level, so a change of binding energy between faces includes that of their potentials, and spectra wouldn't show it as it stands. Members can differ in their site and coverage, and their own records have the known errors."], "members": [{"member": "amorphous SiO₂ with 4.1 OH per nm²", "note": "2p3/2 of Si in SiMe3(NEt2) (which has no bond to the surface), bonded to N and 3 C; its sort is unchecked against measurements", "r²SCAN": 106.06, "HSE06": 106.09, "PBEsol": 106.02}, {"member": "dried amorphous SiO₂, with strained, exposed Si and 1.4 free OH per nm²", "note": "2p3/2 of Si in SiMe3(NEt2), bonded to 3 C and N; its sort is unchecked against measurements", "r²SCAN": 107.21, "HSE06": 107.26, "PBEsol": 107.15}], "agreement": {"margin": 0.1, "all methods": {"on_each_member's_sign": {"agree": 2, "disagree": 0}, "on_each_pair's_order": {"agree": 1, "disagree": 0}}, "HSE06 against r²SCAN": {"on_each_member's_sign": {"agree": 2, "disagree": 0}, "on_each_pair's_order": {"agree": 1, "disagree": 0}, "mean_difference": 0.04, "mean_absolute_difference_as_percent_of_the_mean_size": 0.0, "mean_absolute_difference_in_changes_between_members_as_percent_of_their_mean_size": 1.7}, "PBEsol against r²SCAN": {"on_each_member's_sign": {"agree": 2, "disagree": 0}, "on_each_pair's_order": {"agree": 1, "disagree": 0}, "mean_difference": -0.05, "mean_absolute_difference_as_percent_of_the_mean_size": 0.0, "mean_absolute_difference_in_changes_between_members_as_percent_of_their_mean_size": 1.7}}}, {"quantity": "shift from free SiMe3(NEt2)'s Si bonded to N and 3 C, in eV", "methods_and_checks": ["Plane-wave PAW DFT in VASP 6.6.1, as the difference of total energies with and without a core hole, corrected on a surface for the hole's periodic images. Each functional takes the same structure, which r²SCAN+rVV10 in our DFT code relaxed, mostly from a learned potential's proposal. Each element's binding energies are tied to one measured line, so the functionals' agreement on their size shows little, and it's their changes between members that test them. The runs have a frozen core, and on our test molecules r²SCAN's 2p shifts of Al, Si, P and S were on average 6 to 7% larger than all-electron PySCF's, by up to 0.6 eV, and some metals' were off by as large a share or more. A small shift whose initial- and final-state parts nearly cancel can be off by a larger one. A member with unlike atoms of an element gives the sort that its note names. Unless the quantity names an element, that atom can be of another element from one member to the next, as the one that binds comes first. Outside metals each face has its own zero, its vacuum level, so a change of binding energy between faces includes that of their potentials, and spectra wouldn't show it as it stands. Members can differ in their site and coverage, and their own records have the known errors."], "members": [{"member": "amorphous SiO₂ with 4.1 OH per nm²", "note": "2p3/2 of Si in SiMe3(NEt2) (which has no bond to the surface), bonded to N and 3 C; counted from free SiMe3(NEt2)'s Si bonded to N and 3 C; its sort is unchecked against measurements", "r²SCAN": 0.31, "HSE06": 0.3, "PBEsol": 0.26}, {"member": "dried amorphous SiO₂, with strained, exposed Si and 1.4 free OH per nm²", "note": "2p3/2 of Si in SiMe3(NEt2), bonded to 3 C and N; counted from free SiMe3(NEt2)'s Si bonded to N and 3 C; its sort is unchecked against measurements", "r²SCAN": 1.45, "HSE06": 1.48, "PBEsol": 1.39}], "agreement": {"margin": 0.1, "all methods": {"on_each_member's_sign": {"agree": 2, "disagree": 0}, "on_each_pair's_order": {"agree": 1, "disagree": 0}}, "HSE06 against r²SCAN": {"on_each_member's_sign": {"agree": 2, "disagree": 0}, "on_each_pair's_order": {"agree": 1, "disagree": 0}, "mean_difference": 0.01, "mean_absolute_difference_as_percent_of_the_mean_size": 2.3, "mean_absolute_difference_in_changes_between_members_as_percent_of_their_mean_size": 3.5}, "PBEsol against r²SCAN": {"on_each_member's_sign": {"agree": 2, "disagree": 0}, "on_each_pair's_order": {"agree": 1, "disagree": 0}, "mean_difference": -0.055, "mean_absolute_difference_as_percent_of_the_mean_size": 6.3, "mean_absolute_difference_in_changes_between_members_as_percent_of_their_mean_size": 0.9}}}, {"quantity": "N 1s binding energy from the clean face's vacuum level, in eV", "methods_and_checks": ["Plane-wave PAW DFT in VASP 6.6.1, as the difference of total energies with and without a core hole, corrected on a surface for the hole's periodic images. Each functional takes the same structure, which r²SCAN+rVV10 in our DFT code relaxed, mostly from a learned potential's proposal. Each element's binding energies are tied to one measured line, so the functionals' agreement on their size shows little, and it's their changes between members that test them. The runs have a frozen core, and on our test molecules r²SCAN's 2p shifts of Al, Si, P and S were on average 6 to 7% larger than all-electron PySCF's, by up to 0.6 eV, and some metals' were off by as large a share or more. A small shift whose initial- and final-state parts nearly cancel can be off by a larger one. A member with unlike atoms of an element gives the sort that its note names. Unless the quantity names an element, that atom can be of another element from one member to the next, as the one that binds comes first. Outside metals each face has its own zero, its vacuum level, so a change of binding energy between faces includes that of their potentials, and spectra wouldn't show it as it stands. Members can differ in their site and coverage, and their own records have the known errors."], "members": [{"member": "amorphous SiO₂ with 4.1 OH per nm²", "note": "1s of N in SiMe3(NEt2) (which has no bond to the surface), bonded to 2 C and Si; its sort is unchecked against measurements", "r²SCAN": 404.31, "HSE06": 404.34, "PBEsol": 404.44}, {"member": "dried amorphous SiO₂, with strained, exposed Si and 1.4 free OH per nm²", "note": "1s of N in SiMe3(NEt2), bonded to 2 C and Si, and to Si of the surface; its sort is unchecked against measurements", "r²SCAN": 405.84, "HSE06": 405.95, "PBEsol": 405.93}], "agreement": {"margin": 0.1, "all methods": {"on_each_member's_sign": {"agree": 2, "disagree": 0}, "on_each_pair's_order": {"agree": 1, "disagree": 0}}, "HSE06 against r²SCAN": {"on_each_member's_sign": {"agree": 2, "disagree": 0}, "on_each_pair's_order": {"agree": 1, "disagree": 0}, "mean_difference": 0.07, "mean_absolute_difference_as_percent_of_the_mean_size": 0.0, "mean_absolute_difference_in_changes_between_members_as_percent_of_their_mean_size": 5.2}, "PBEsol against r²SCAN": {"on_each_member's_sign": {"agree": 2, "disagree": 0}, "on_each_pair's_order": {"agree": 1, "disagree": 0}, "mean_difference": 0.11, "mean_absolute_difference_as_percent_of_the_mean_size": 0.0, "mean_absolute_difference_in_changes_between_members_as_percent_of_their_mean_size": 2.6}}}, {"quantity": "shift from free SiMe3(NEt2)'s N bonded to 2 C and Si, in eV", "methods_and_checks": ["Plane-wave PAW DFT in VASP 6.6.1, as the difference of total energies with and without a core hole, corrected on a surface for the hole's periodic images. Each functional takes the same structure, which r²SCAN+rVV10 in our DFT code relaxed, mostly from a learned potential's proposal. Each element's binding energies are tied to one measured line, so the functionals' agreement on their size shows little, and it's their changes between members that test them. The runs have a frozen core, and on our test molecules r²SCAN's 2p shifts of Al, Si, P and S were on average 6 to 7% larger than all-electron PySCF's, by up to 0.6 eV, and some metals' were off by as large a share or more. A small shift whose initial- and final-state parts nearly cancel can be off by a larger one. A member with unlike atoms of an element gives the sort that its note names. Unless the quantity names an element, that atom can be of another element from one member to the next, as the one that binds comes first. Outside metals each face has its own zero, its vacuum level, so a change of binding energy between faces includes that of their potentials, and spectra wouldn't show it as it stands. Members can differ in their site and coverage, and their own records have the known errors."], "members": [{"member": "amorphous SiO₂ with 4.1 OH per nm²", "note": "1s of N in SiMe3(NEt2) (which has no bond to the surface), bonded to 2 C and Si; counted from free SiMe3(NEt2)'s N bonded to 2 C and Si; its sort is unchecked against measurements", "r²SCAN": 0.93, "HSE06": 0.91, "PBEsol": 0.89}, {"member": "dried amorphous SiO₂, with strained, exposed Si and 1.4 free OH per nm²", "note": "1s of N in SiMe3(NEt2), bonded to 2 C and Si, and to Si of the surface; counted from free SiMe3(NEt2)'s N bonded to 2 C and Si; its sort is unchecked against measurements", "r²SCAN": 2.45, "HSE06": 2.51, "PBEsol": 2.38}], "agreement": {"margin": 0.1, "all methods": {"on_each_member's_sign": {"agree": 2, "disagree": 0}, "on_each_pair's_order": {"agree": 1, "disagree": 0}}, "HSE06 against r²SCAN": {"on_each_member's_sign": {"agree": 2, "disagree": 0}, "on_each_pair's_order": {"agree": 1, "disagree": 0}, "mean_difference": 0.02, "mean_absolute_difference_as_percent_of_the_mean_size": 2.4, "mean_absolute_difference_in_changes_between_members_as_percent_of_their_mean_size": 5.3}, "PBEsol against r²SCAN": {"on_each_member's_sign": {"agree": 2, "disagree": 0}, "on_each_pair's_order": {"agree": 1, "disagree": 0}, "mean_difference": -0.055, "mean_absolute_difference_as_percent_of_the_mean_size": 3.3, "mean_absolute_difference_in_changes_between_members_as_percent_of_their_mean_size": 2.0}}}, {"quantity": "C 1s binding energy from the clean face's vacuum level, in eV", "methods_and_checks": ["Plane-wave PAW DFT in VASP 6.6.1, as the difference of total energies with and without a core hole, corrected on a surface for the hole's periodic images. Each functional takes the same structure, which r²SCAN+rVV10 in our DFT code relaxed, mostly from a learned potential's proposal. Each element's binding energies are tied to one measured line, so the functionals' agreement on their size shows little, and it's their changes between members that test them. The runs have a frozen core, and on our test molecules r²SCAN's 2p shifts of Al, Si, P and S were on average 6 to 7% larger than all-electron PySCF's, by up to 0.6 eV, and some metals' were off by as large a share or more. A small shift whose initial- and final-state parts nearly cancel can be off by a larger one. A member with unlike atoms of an element gives the sort that its note names. Unless the quantity names an element, that atom can be of another element from one member to the next, as the one that binds comes first. Outside metals each face has its own zero, its vacuum level, so a change of binding energy between faces includes that of their potentials, and spectra wouldn't show it as it stands. Members can differ in their site and coverage, and their own records have the known errors."], "members": [{"member": "amorphous SiO₂ with 4.1 OH per nm²", "note": "1s of C in SiMe3(NEt2) (which has no bond to the surface), bonded to 3 H and Si; its sort is unchecked against measurements", "r²SCAN": 289.57, "HSE06": 289.59, "PBEsol": 289.57}, {"member": "dried amorphous SiO₂, with strained, exposed Si and 1.4 free OH per nm²", "note": "1s of C in SiMe3(NEt2), bonded to 3 H and Si; its sort is unchecked against measurements", "r²SCAN": 290.57, "HSE06": 290.6, "PBEsol": 290.57}], "agreement": {"margin": 0.1, "all methods": {"on_each_member's_sign": {"agree": 2, "disagree": 0}, "on_each_pair's_order": {"agree": 1, "disagree": 0}}, "HSE06 against r²SCAN": {"on_each_member's_sign": {"agree": 2, "disagree": 0}, "on_each_pair's_order": {"agree": 1, "disagree": 0}, "mean_difference": 0.025, "mean_absolute_difference_as_percent_of_the_mean_size": 0.0, "mean_absolute_difference_in_changes_between_members_as_percent_of_their_mean_size": 1.0}, "PBEsol against r²SCAN": {"on_each_member's_sign": {"agree": 2, "disagree": 0}, "on_each_pair's_order": {"agree": 1, "disagree": 0}, "mean_difference": 0.0, "mean_absolute_difference_as_percent_of_the_mean_size": 0.0, "mean_absolute_difference_in_changes_between_members_as_percent_of_their_mean_size": 0.0}}}, {"quantity": "shift from free SiMe3(NEt2)'s C bonded to 3 H and Si, in eV", "methods_and_checks": ["Plane-wave PAW DFT in VASP 6.6.1, as the difference of total energies with and without a core hole, corrected on a surface for the hole's periodic images. Each functional takes the same structure, which r²SCAN+rVV10 in our DFT code relaxed, mostly from a learned potential's proposal. Each element's binding energies are tied to one measured line, so the functionals' agreement on their size shows little, and it's their changes between members that test them. The runs have a frozen core, and on our test molecules r²SCAN's 2p shifts of Al, Si, P and S were on average 6 to 7% larger than all-electron PySCF's, by up to 0.6 eV, and some metals' were off by as large a share or more. A small shift whose initial- and final-state parts nearly cancel can be off by a larger one. A member with unlike atoms of an element gives the sort that its note names. Unless the quantity names an element, that atom can be of another element from one member to the next, as the one that binds comes first. Outside metals each face has its own zero, its vacuum level, so a change of binding energy between faces includes that of their potentials, and spectra wouldn't show it as it stands. Members can differ in their site and coverage, and their own records have the known errors."], "members": [{"member": "amorphous SiO₂ with 4.1 OH per nm²", "note": "1s of C in SiMe3(NEt2) (which has no bond to the surface), bonded to 3 H and Si; counted from free SiMe3(NEt2)'s C bonded to 3 H and Si; its sort is unchecked against measurements", "r²SCAN": -0.01, "HSE06": 0.0, "PBEsol": -0.06}, {"member": "dried amorphous SiO₂, with strained, exposed Si and 1.4 free OH per nm²", "note": "1s of C in SiMe3(NEt2), bonded to 3 H and Si; counted from free SiMe3(NEt2)'s C bonded to 3 H and Si; its sort is unchecked against measurements", "r²SCAN": 0.99, "HSE06": 1.01, "PBEsol": 0.93}], "agreement": {"margin": 0.1, "all methods": {"on_each_member's_sign": {"agree": 1, "disagree": 0, "too_close_to_tell": 1}, "on_each_pair's_order": {"agree": 1, "disagree": 0}}, "HSE06 against r²SCAN": {"on_each_member's_sign": {"agree": 1, "disagree": 0, "too_close_to_tell": 1}, "on_each_pair's_order": {"agree": 1, "disagree": 0}, "mean_difference": 0.015, "mean_absolute_difference_as_percent_of_the_mean_size": 3.0, "mean_absolute_difference_in_changes_between_members_as_percent_of_their_mean_size": 1.0}, "PBEsol against r²SCAN": {"on_each_member's_sign": {"agree": 1, "disagree": 0, "too_close_to_tell": 1}, "on_each_pair's_order": {"agree": 1, "disagree": 0}, "mean_difference": -0.055, "mean_absolute_difference_as_percent_of_the_mean_size": 11.0, "mean_absolute_difference_in_changes_between_members_as_percent_of_their_mean_size": 1.0}}}, {"quantity": "shift from free SiMe3(NEt2)'s C bonded to 2 H, N and C, in eV", "methods_and_checks": ["Plane-wave PAW DFT in VASP 6.6.1, as the difference of total energies with and without a core hole, corrected on a surface for the hole's periodic images. Each functional takes the same structure, which r²SCAN+rVV10 in our DFT code relaxed, mostly from a learned potential's proposal. Each element's binding energies are tied to one measured line, so the functionals' agreement on their size shows little, and it's their changes between members that test them. The runs have a frozen core, and on our test molecules r²SCAN's 2p shifts of Al, Si, P and S were on average 6 to 7% larger than all-electron PySCF's, by up to 0.6 eV, and some metals' were off by as large a share or more. A small shift whose initial- and final-state parts nearly cancel can be off by a larger one. A member with unlike atoms of an element gives the sort that its note names. Unless the quantity names an element, that atom can be of another element from one member to the next, as the one that binds comes first. Outside metals each face has its own zero, its vacuum level, so a change of binding energy between faces includes that of their potentials, and spectra wouldn't show it as it stands. Members can differ in their site and coverage, and their own records have the known errors."], "members": [{"member": "amorphous SiO₂ with 4.1 OH per nm²", "note": "1s of C in SiMe3(NEt2) (which has no bond to the surface), bonded to 2 H, N and C; counted from free SiMe3(NEt2)'s C bonded to 2 H, N and C; its sort is unchecked against measurements", "r²SCAN": 0.37, "HSE06": 0.38, "PBEsol": 0.32}, {"member": "dried amorphous SiO₂, with strained, exposed Si and 1.4 free OH per nm²", "note": "1s of C in SiMe3(NEt2), bonded to 2 H, C and N; counted from free SiMe3(NEt2)'s C bonded to 2 H, N and C; its sort is unchecked against measurements", "r²SCAN": 0.7, "HSE06": 0.73, "PBEsol": 0.64}], "agreement": {"margin": 0.1, "all methods": {"on_each_member's_sign": {"agree": 2, "disagree": 0}, "on_each_pair's_order": {"agree": 1, "disagree": 0}}, "HSE06 against r²SCAN": {"on_each_member's_sign": {"agree": 2, "disagree": 0}, "on_each_pair's_order": {"agree": 1, "disagree": 0}, "mean_difference": 0.02, "mean_absolute_difference_as_percent_of_the_mean_size": 3.7, "mean_absolute_difference_in_changes_between_members_as_percent_of_their_mean_size": 6.1}, "PBEsol against r²SCAN": {"on_each_member's_sign": {"agree": 2, "disagree": 0}, "on_each_pair's_order": {"agree": 1, "disagree": 0}, "mean_difference": -0.055, "mean_absolute_difference_as_percent_of_the_mean_size": 10.3, "mean_absolute_difference_in_changes_between_members_as_percent_of_their_mean_size": 3.0}}}, {"quantity": "shift from free SiMe3(NEt2)'s C bonded to 3 H and C, in eV", "methods_and_checks": ["Plane-wave PAW DFT in VASP 6.6.1, as the difference of total energies with and without a core hole, corrected on a surface for the hole's periodic images. Each functional takes the same structure, which r²SCAN+rVV10 in our DFT code relaxed, mostly from a learned potential's proposal. Each element's binding energies are tied to one measured line, so the functionals' agreement on their size shows little, and it's their changes between members that test them. The runs have a frozen core, and on our test molecules r²SCAN's 2p shifts of Al, Si, P and S were on average 6 to 7% larger than all-electron PySCF's, by up to 0.6 eV, and some metals' were off by as large a share or more. A small shift whose initial- and final-state parts nearly cancel can be off by a larger one. A member with unlike atoms of an element gives the sort that its note names. Unless the quantity names an element, that atom can be of another element from one member to the next, as the one that binds comes first. Outside metals each face has its own zero, its vacuum level, so a change of binding energy between faces includes that of their potentials, and spectra wouldn't show it as it stands. Members can differ in their site and coverage, and their own records have the known errors."], "members": [{"member": "amorphous SiO₂ with 4.1 OH per nm²", "note": "1s of C in SiMe3(NEt2) (which has no bond to the surface), bonded to 3 H and C; counted from free SiMe3(NEt2)'s C bonded to 3 H and C; its sort is unchecked against measurements", "r²SCAN": 0.5, "HSE06": 0.5, "PBEsol": 0.44}, {"member": "dried amorphous SiO₂, with strained, exposed Si and 1.4 free OH per nm²", "note": "1s of C in SiMe3(NEt2), bonded to 3 H and C; the mean of 1 at 0.28 and 1 at 1.17 in r²SCAN; counted from free SiMe3(NEt2)'s C bonded to 3 H and C; its sort is unchecked against measurements", "r²SCAN": 0.72, "HSE06": 0.73, "PBEsol": 0.65}], "agreement": {"margin": 0.1, "all methods": {"on_each_member's_sign": {"agree": 2, "disagree": 0}, "on_each_pair's_order": {"agree": 1, "disagree": 0}}, "HSE06 against r²SCAN": {"on_each_member's_sign": {"agree": 2, "disagree": 0}, "on_each_pair's_order": {"agree": 1, "disagree": 0}, "mean_difference": 0.005, "mean_absolute_difference_as_percent_of_the_mean_size": 0.8, "mean_absolute_difference_in_changes_between_members_as_percent_of_their_mean_size": 4.5}, "PBEsol against r²SCAN": {"on_each_member's_sign": {"agree": 2, "disagree": 0}, "on_each_pair's_order": {"agree": 1, "disagree": 0}, "mean_difference": -0.065, "mean_absolute_difference_as_percent_of_the_mean_size": 10.7, "mean_absolute_difference_in_changes_between_members_as_percent_of_their_mean_size": 4.5}}}]}